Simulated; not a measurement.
{"formula": "Cu5Mn2(PO4)4(OH)2", "space_group": "P-1", "property": "altermagnetism and spin splitting", "method": {"name": "r²SCAN+U (U = 3 eV on Cu and 1.7 eV on Mn)", "program": "dft", "known_error": "Its classing of a given order agreed with a second analysis for all 137 antiferromagnets in our tests, so it is as sure as the calculated order and structure."}, "notes": ["These values belong to the calculated collinear order, which may well not be the real one, and another order would have others.", "The remaining notes are on the crystal's structure and ground state.", "In our tests on ten oxides and oxychlorides of divalent Cu, the gap in r²SCAN with a U missed measured ones by 0.4 eV on average, and was from 1.0 too narrow to 0.4 too wide.", "r²SCAN+U can choose the wrong magnetic order, or give one to a crystal that really has none.", "Where Cu is beyond divalent, the gap and the moments can be false: r²SCAN with a U gave both to LaCuO₃, whose films are paramagnetic metals (Wang et al., arXiv:2504.07369, 2025)."], "caution": "The crystal's structure or ground state is in some doubt; see the notes after the results.", "structure": {"cell": {"a": 5.363, "b": 7.556, "c": 8.841, "alpha": 108.41, "beta": 95.78, "gamma": 101.39}, "sites": [["Cu", "1a", 0, 0, 0], ["Cu", "2i", 0.2421, 0.4738, 0.39], ["Cu", "2i", 0.2711, 0.1035, 0.5005], ["Mn", "2i", 0.4516, 0.7118, 0.0211], ["H", "2i", 0.3438, 0.4369, 0.6621], ["P", "2i", 0.0019, 0.7135, 0.1997], ["P", "2i", 0.3396, 0.842, 0.7337], ["O", "2i", 0.0049, 0.1303, 0.6389], ["O", "2i", 0.0971, 0.6902, 0.632], ["O", "2i", 0.1146, 0.8073, 0.0799], ["O", "2i", 0.1792, 0.5859, 0.2232], ["O", "2i", 0.2785, 0.4045, 0.873], ["O", "2i", 0.2742, 0.0004, 0.875], ["O", "2i", 0.3929, 0.3791, 0.558], ["O", "2i", 0.4681, 0.251, 0.1972], ["O", "2i", 0.4686, 0.9511, 0.6299]], "relaxed_in": "r²SCAN+U (U = 3 eV on Cu and 1.7 eV on Mn)", "starting_structure": "a measured one from the Crystallography Open Database"}, "values": {"is_altermagnet": false, "largest_spin_moment_within_a_sphere_μB": 4.21}, "ground_state": {"method": "r²SCAN+U", "program": "dft", "energy_above_hull_meV_per_atom": 1, "magnetic_order": "antiferromagnetic"}, "notes_on_the_results": {"notes": ["In the calculated order, spins are opposed in all of the Cu3–Cu3 pairs at 3.02 Å and in all of the Cu2–Cu2 pairs at 3.10 Å. An element's sites are numbered as they come in the structure. The real crystal's pattern can be another.", "It isn't an altermagnet, since a translation takes one spin's atoms to the other's, which makes the two spins' bands the same at every k-point. None of the orders that were searched is one.", "The remaining notes are on the crystal's structure and ground state.", "In its magnetic order, a distortion shifts atoms by up to 0.01 Å, which is averaged out in the structure that is given."]}}